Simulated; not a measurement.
{"formula": "Tl2VBr5Cl", "space_group": "I4mm", "property": "orbital make-up of the electronic states", "method": {"name": "r²SCAN+U+rVV10 (U = 1 eV on V), with Löwdin's projections of the states", "program": "our DFT code", "known_error": "In our tests on eleven compounds of Cr to Ni, VASP's U, which acts on other orbitals than our DFT code's, gave the d states 1 to 9 points more of the valence edge, in one made the lowest empty state another band's, and moved the d states' centre up by up to 0.4 eV and the anion's p down by up to 0.6 in the five where those were compared, while another choice of orbitals often changes a share by 10 to 60% of itself."}, "notes": ["Our DFT code projects the states on free atoms' orbitals, made orthogonal by Löwdin's method, and our own script averages over energy, so counts and shares are approximate.", "A shell's centre is the mean energy of the middle 80% of its filled states, over all its element's atoms, and its marks are the means around their 10% and 90% points. Its count includes its share of the bonds, so a formally empty shell has one too.", "Energies are from the valence-band top, and states are counted down to −17 eV. A shell may have gaps between its marks, so its centre is a mean and needn't be a level. Weight in a distant band can pull a mark far out, and the centre too.", "The U lowers the filled states of the shell that it acts on and raises the empty ones, so these figures depend on its size.", "The shares of the highest filled and the lowest empty state are means over any states that are degenerate with them. Those within 0.3 eV can differ, since a flatter band nearby can outweigh that state.", "The rest of the states lies in shells that aren't named, such as most elements' outer s, or in no orbital, as between the atoms. Most metals' empty p shells aren't projected on, so their neighbours' counts and shares take in part of that weight.", "These states are calculated without spin–orbit coupling, which would split Br 4p and Tl 6p.", "The remaining notes are on the crystal's structure and ground state.", "In our tests on five chlorides and bromides, the gap in r²SCAN with a U was up to 1.5 eV too narrow.", "r²SCAN+U+rVV10 can choose the wrong magnetic order, or give one to a crystal that really has none.", "A U can give moments to a compound with one d electron that really has none, as it does the metal SrVO₃, and VO₂, whose ions really pair."], "caution": "The crystal's structure or ground state is in some doubt; see the notes after the results.", "structure": {"cell": {"a": 7.41, "c": 9.347}, "sites": [["Tl", "4b", 0, 0.5, 0], ["V", "2a", 0, 0, 0.2532], ["Br", "2a", 0, 0, 0.9959], ["Br", "8c", 0.2397, 0.2397, 0.25], ["Cl", "2a", 0, 0, 0.493]], "relaxed_in": "r²SCAN+U+rVV10 (U = 1 eV on V)", "starting_structure": "a calculated one from the Alexandria database"}, "values": {"filled_shells": {"Tl 6s": {"electrons_per_atom": 2.0, "centre_eV": -3.44, "lower_mark_eV": -4.6, "upper_mark_eV": -0.7}, "Tl 6p": {"electrons_per_atom": 0.8, "centre_eV": null, "lower_mark_eV": null, "upper_mark_eV": -0.8}, "V 3d": {"electrons_per_atom": 3.4, "centre_eV": -2.51, "lower_mark_eV": -5.3, "upper_mark_eV": -0.5}, "Br 4p": {"electrons_per_atom": 5.3, "centre_eV": -1.74, "lower_mark_eV": -3.7, "upper_mark_eV": -0.4}, "Cl 3p": {"electrons_per_atom": 5.3, "centre_eV": -2.67, "lower_mark_eV": -4.2, "upper_mark_eV": -0.9}}, "shares_within_0.3_eV_of_the_valence_band_top_percent": {"Br 4p": 78, "V 3d": 12, "Tl 6s": 6, "Cl 3p": 2, "Tl 6p": 1, "the rest": 1}, "shares_within_0.3_eV_of_the_conduction_band_bottom_percent": {"V 3d": 76, "Br 4p": 14, "Cl 3p": 7, "Tl 6p": 2, "Tl 6s": 1, "the rest": 1}, "shares_of_the_highest_filled_state_percent": {"Br 4p": 93, "Cl 3p": 4, "Tl 6s": 2}, "shares_of_the_lowest_empty_state_percent": {"V 3d": 80, "Br 4p": 8, "Cl 3p": 8, "Tl 6p": 3, "the rest": 1}}, "ground_state": {"method": "r²SCAN+U+rVV10", "program": "our DFT code", "energy_above_hull_meV_per_atom": 23, "magnetic_order": "antiferromagnetic", "kind_of_order_is_decided_in_this_method": false}, "notes_on_the_results": {"notes": ["Part of Tl 6p lies far down, among the s bands, which pull its lower mark down to −14.4 eV, and can pull its centre too, which comes out at −4.55 eV, so neither is given as a value.", "The remaining notes are on the crystal's structure and ground state.", "The magnetic order is undecided, since the lowest states are too close to rank with confidence. The spins lie 7.0 Å or more apart and hardly couple, so they would be paramagnetic at all but the lowest temperatures.", "The gap depends on the order: in r²SCAN+U+rVV10 and on the same k-points, another state, with a net moment of 1.0 μB per formula unit, has a gap that is 0.14 eV narrower.", "The electrons with a U may settle in several states, and this is the lowest that a search found in this cell."]}, "run_times": {"this_property": ["Our DFT code, r²SCAN+U+rVV10 single point with density of states (18 atoms, 75 k-points, 384-point k-mesh for the density of states, spin-polarised): 3.9 min on 16 vCPUs (Intel Xeon)."]}}